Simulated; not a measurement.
{"formula": "NiPt", "space_group": "P4/mmm", "property": "plasma frequency and Fermi velocity", "method": {"name": "r²SCAN", "program": "The DFT code and BoltzTraP2 26.3.1", "known_error": "In our tests on 28 metals, its plasma frequencies missed the measured ones by 13% in the median and were mostly too high, most of all in the magnets Fe and FeSn, at 1.7 and 2.6 times the measured."}, "notes": ["BoltzTraP2 interpolated the bands from 630 irreducible k-points. The sums over the Fermi surface are at 300 K, without spin–orbit coupling. The plasma frequency is Drude's, unscreened. All electrons are taken to have one mean free path λ, which isn't calculated. Correlations that make electrons heavier are left out.", "These are the figures of the magnetic order that is given, and can change much with that order.", "The remaining notes are on the crystal's structure and ground state.", "r²SCAN can give a metal moments that are too large, or that the real one lacks, and can choose the wrong order."], "caution": "The crystal's structure or ground state is in some doubt; see the notes after the results.", "structure": {"cell": {"a": 2.71, "c": 3.572}, "sites": [["Ni", "1a", 0, 0, 0], ["Pt", "1d", 0.5, 0.5, 0.5]], "relaxed_in": "r²SCAN", "starting_structure": "a calculated one from the Alexandria database"}, "values": {"plasma_frequency_eV": 7.15, "rms_fermi_velocity_1e5_m_per_s": 5.01, "resistivity_times_mean_free_path_1e-16_ohm_m2": 5.75, "lowest_plasma_frequency_eV": 6.72, "highest_plasma_frequency_eV": 7.36, "resistivity_times_mean_free_path_along_best_axis_1e-16_ohm_m2": 5.51, "resistivity_times_mean_free_path_along_worst_axis_1e-16_ohm_m2": 6.32, "spin_polarisation_of_current_percent": 13}, "ground_state": {"method": "r²SCAN", "program": "dft", "energy_above_hull_meV_per_atom": 0, "magnetic_order": "ferromagnetic", "kind_of_order_is_decided_in_this_method": false}, "notes_on_the_results": {"notes": ["The plasma frequency is 7.36 eV in the ab plane and 6.72 along c, with a root mean square of 7.15.", "The resistivity times λ is 5.51 × 10⁻¹⁶ Ω m² in the ab plane and 6.32 along c, with a harmonic mean of 5.75.", "The mean plasma frequency is 5.37 eV for the majority spin and 4.73 eV for the minority spin, which add in squares. In these sums the two spins have 0.20 and 0.83 states per eV and atom, with root-mean-square velocities of 8.53 and 3.69 × 10⁵ m/s. With one relaxation time, the current's spin polarisation is 13%, in favour of the majority spin.", "The remaining notes are on the crystal's structure and ground state.", "The crystal's relaxation began in space group Pm-3m with 2 atoms in the primitive cell, and didn't keep that symmetry.", "Learned potentials relaxed some other structures of this formula and put them higher, and DFT didn't calculate them, so one may still be lower.", "The magnetic order is undecided, since an order that lay near or below parallel spins in rougher runs has no final run on this structure."]}, "run_times": {"this_property": ["r²SCAN single point with band energies, 3 runs (2 atoms, 7,514 k-points, spin-polarised): from 27 s (bands at 245 k-points) to 35 s (bands at 630 k-points) on 4 vCPUs (Intel Xeon), summing to 95 s.", "BoltzTraP2, band interpolation and Boltzmann transport, 2 runs (2 atoms, 12 bands): 18 s (245 irreducible k-points) and 24 s (630 irreducible k-points) on 4 vCPUs (AMD EPYC).", "Together these used 9.1 vCPU-minutes."]}}